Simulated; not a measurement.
{"formula": "K2Ba(NO2)4", "space_group": "C2/m", "property": "electric field gradients and quadrupole couplings", "method": {"name": "r²SCAN", "program": "dft", "known_error": "In our tests on 74 crystals, 83 quadrupole couplings of various elements lay typically 10% from the measured ones, and within 25% four times in five, though small ones can be far off."}, "notes": ["The gradients are for atoms at rest. Vzz is the tensor's principal value of largest size. A coupling is the size of eQVzz/h, for the isotope's tabulated quadrupole moment Q (Stone, IAEA, INDC(NDS)-0833, 2021). A site's number counts its element's sites in the structure's order.", "The remaining notes are on the crystal's structure and ground state.", "The gap in r²SCAN is typically 20 to 30% too narrow, by our tests."], "caution": "Some of these results are doubtful; see the notes after them.", "values": {"sites": {"K1": {"Vzz_1e21_V_per_m2": -1.89, "asymmetry": 0.81, "isotope": "39K", "quadrupole_coupling_size_MHz": 2.76, "highest_NQR_line_MHz": 1.52}, "K2": {"Vzz_1e21_V_per_m2": -1.88, "asymmetry": 0.81, "isotope": "39K", "quadrupole_coupling_size_MHz": 2.74, "highest_NQR_line_MHz": 1.51}, "Ba1": {"Vzz_1e21_V_per_m2": 5.31, "asymmetry": 0.37, "isotope": "137Ba", "quadrupole_coupling_size_MHz": 30.3, "highest_NQR_line_MHz": 15.5}, "Ba2": {"Vzz_1e21_V_per_m2": -4.1, "asymmetry": 0.8, "isotope": "137Ba", "quadrupole_coupling_size_MHz": 23.4, "highest_NQR_line_MHz": 12.9}, "Ba3": {"Vzz_1e21_V_per_m2": 5.1, "asymmetry": 0.37, "isotope": "137Ba", "quadrupole_coupling_size_MHz": 29.1, "highest_NQR_line_MHz": 14.9}, "Ba4": {"Vzz_1e21_V_per_m2": -4.64, "asymmetry": 0.91, "isotope": "137Ba", "quadrupole_coupling_size_MHz": 26.5, "highest_NQR_line_MHz": 14.9}, "N1": {"Vzz_1e21_V_per_m2": -11.8, "asymmetry": 0.31, "Vzz_axis": "along b", "isotope": "14N", "quadrupole_coupling_size_MHz": 5.84, "highest_NQR_line_MHz": 4.83}, "N2": {"Vzz_1e21_V_per_m2": -11.8, "asymmetry": 0.31, "Vzz_axis": "along b", "isotope": "14N", "quadrupole_coupling_size_MHz": 5.84, "highest_NQR_line_MHz": 4.84}, "N3": {"Vzz_1e21_V_per_m2": -11.8, "asymmetry": 0.31, "Vzz_axis": "along c", "isotope": "14N", "quadrupole_coupling_size_MHz": 5.85, "highest_NQR_line_MHz": 4.84}, "N4": {"Vzz_1e21_V_per_m2": -11.7, "asymmetry": 0.31, "Vzz_axis": "along a", "isotope": "14N", "quadrupole_coupling_size_MHz": 5.8, "highest_NQR_line_MHz": 4.8}, "N5": {"Vzz_1e21_V_per_m2": -11.7, "asymmetry": 0.31, "Vzz_axis": "along a", "isotope": "14N", "quadrupole_coupling_size_MHz": 5.8, "highest_NQR_line_MHz": 4.8}, "N6": {"Vzz_1e21_V_per_m2": -11.7, "asymmetry": 0.3, "Vzz_axis": "at 57° to its shortest bond (to O)", "isotope": "14N", "quadrupole_coupling_size_MHz": 5.8, "highest_NQR_line_MHz": 4.79}, "N7": {"Vzz_1e21_V_per_m2": -11.9, "asymmetry": 0.31, "Vzz_axis": "at 57° to its shortest bond (to O)", "isotope": "14N", "quadrupole_coupling_size_MHz": 5.87, "highest_NQR_line_MHz": 4.87}, "N8": {"Vzz_1e21_V_per_m2": -11.8, "asymmetry": 0.3, "Vzz_axis": "along c", "isotope": "14N", "quadrupole_coupling_size_MHz": 5.83, "highest_NQR_line_MHz": 4.82}, "O1": {"Vzz_1e21_V_per_m2": -19.4, "asymmetry": 0.58, "isotope": "17O", "quadrupole_coupling_size_MHz": 12.0, "highest_NQR_line_MHz": 3.41}, "O2": {"Vzz_1e21_V_per_m2": -19.2, "asymmetry": 0.6, "isotope": "17O", "quadrupole_coupling_size_MHz": 11.9, "highest_NQR_line_MHz": 3.35}, "O3": {"Vzz_1e21_V_per_m2": -19.9, "asymmetry": 0.51, "isotope": "17O", "quadrupole_coupling_size_MHz": 12.3, "highest_NQR_line_MHz": 3.53}, "O4": {"Vzz_1e21_V_per_m2": -19.9, "asymmetry": 0.51, "isotope": "17O", "quadrupole_coupling_size_MHz": 12.3, "highest_NQR_line_MHz": 3.53}, "O5": {"Vzz_1e21_V_per_m2": -19.3, "asymmetry": 0.59, "isotope": "17O", "quadrupole_coupling_size_MHz": 12.0, "highest_NQR_line_MHz": 3.39}, "O6": {"Vzz_1e21_V_per_m2": -19.2, "asymmetry": 0.59, "isotope": "17O", "quadrupole_coupling_size_MHz": 11.9, "highest_NQR_line_MHz": 3.37}, "O7": {"Vzz_1e21_V_per_m2": -19.2, "asymmetry": 0.59, "isotope": "17O", "quadrupole_coupling_size_MHz": 11.9, "highest_NQR_line_MHz": 3.37}, "O8": {"Vzz_1e21_V_per_m2": -19.2, "asymmetry": 0.59, "isotope": "17O", "quadrupole_coupling_size_MHz": 11.9, "highest_NQR_line_MHz": 3.37}}}, "structure": {"cell": {"a": 13.04, "b": 12.375, "c": 13.016, "beta": 119.98}, "sites": [["K", "8j", 0.1588, 0.2495, 0.3351], ["K", "8j", 0.1757, 0.2482, 0.8347], ["Ba", "2a", 0, 0, 0], ["Ba", "2b", 0, 0.5, 0], ["Ba", "2c", 0, 0, 0.5], ["Ba", "2d", 0, 0.5, 0.5], ["N", "4g", 0, 0.2686, 0], ["N", "4h", 0, 0.2686, 0.5], ["N", "4i", 0.0079, 0, 0.7665], ["N", "4i", 0.2301, 0, 0.4954], ["N", "4i", 0.2332, 0, 0.0023], ["N", "4i", 0.2431, 0, 0.7298], ["N", "4i", 0.26, 0, 0.2653], ["N", "4i", 0.4896, 0, 0.231], ["O", "8j", 0.0078, 0.0856, 0.7144], ["O", "8j", 0.013, 0.4144, 0.7184], ["O", "8j", 0.0384, 0.2147, 0.9446], ["O", "8j", 0.0939, 0.2147, 0.5539], ["O", "8j", 0.2039, 0.4144, 0.2196], ["O", "8j", 0.208, 0.0856, 0.2133], ["O", "8j", 0.2148, 0.4144, 0.9973], ["O", "8j", 0.2182, 0.4144, 0.5047]], "relaxed_in": "r²SCAN", "starting_structure": "a calculated one from the Materials Project"}, "ground_state": {"method": "r²SCAN", "program": "dft", "energy_above_hull_meV_per_atom": 69, "magnetic_order": "none"}, "notes_on_the_results": {"notes": ["By Löwdin's projections, N2's p orbital along the axis of Vzz holds 1.37 electrons, and the two across it 0.93 each on average; N3's p orbital along the axis of Vzz holds 1.37 electrons, and the two across it 0.92 each on average; N7's p orbital along the axis of Vzz holds 1.37 electrons, and the two across it 0.92 each on average. These counts move charge from anions to cations, so they compare only between sites with like neighbours, and to about 0.03 electron. In our tests such counts followed large changes of a gradient, but not always those of about 10%.", "Where the asymmetry is near 1, Vzz's sign and axis say little."]}, "run_times": {"this_property": ["r²SCAN single point with electric field gradients (60 atoms, 45 k-points): 23 s on 16 vCPUs (AMD EPYC).", "r²SCAN single point (60 atoms, 45 k-points): 42 s on 16 vCPUs (AMD EPYC).", "Together these used 17 vCPU-minutes."]}}